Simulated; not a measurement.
{"formula": "CuAlO(AsO4)", "space_group": "P2_1/c", "property": "phonon spectrum", "method": {"name": "harmonic phonons by finite displacements in r²SCAN", "program": "The DFT code for the forces and phonopy 4.13 for the interpolation, with our own scripts for the force constants and sums", "known_error": "In our tests of r²SCAN on magnetic insulators, mostly with a U, the highest optical frequency at Γ, without any longitudinal shift, was typically 1% from the measured one and at worst 35% (17 crystals), and the entropy, which lacks the spins' part, up to 22% too low (4)."}, "notes": ["The force constants are from frozen waves at 8 distinct wavevectors, on a superlattice that is at least 11 Å across.", "The LO–TO splitting is from Born charges and ε∞ found by perturbation theory with PBEsol+U, on the crystal as relaxed in PBEsol+U, with a U of 7 eV on Cu, so the longitudinal modes and the highest frequency are less sure than the rest.", "The optical frequencies at Γ are without the shift of the longitudinal modes.", "The sums over the modes are given whether or not the crystal survives to each temperature, and leave out anharmonicity, thermal expansion and the spins' part.", "An instability between the calculated wavevectors could be missed, as could a weak one to a uniform strain.", "The Debye temperature is that of a Debye spectrum with the same mean frequency, and can lie far from the usual one, which rests on the sound waves.", "The dispersion's lines are in the reciprocal axes of the conventional cell, and run from Γ up to the wave that doubles the primitive cell. A point with * is interpolated, which is least sure for the lowest branches, and can make a real mode imaginary. At ζ = 0 the longitudinal modes have their shift for that direction. Only the lowest and the highest modes are listed, and … stands for the rest.", "Wavevectors q are in the reciprocal axes of the conventional cell.", "The remaining notes are on the crystal's structure and ground state.", "r²SCAN can choose the wrong magnetic order, or give one to a crystal that really has none."], "caution": "The crystal's structure or ground state is in some doubt; see the notes after the results.", "structure": {"cell": {"a": 7.331, "b": 10.206, "c": 5.642, "beta": 100.26}, "sites": [["Cu", "4e", 0.0395, 0.1403, 0.0898], ["Al", "4e", 0.3535, 0.178, 0.5632], ["As", "4e", 0.2267, 0.6099, 0.9222], ["O", "4e", 0.0678, 0.6941, 0.0416], ["O", "4e", 0.1279, 0.5406, 0.6533], ["O", "4e", 0.2632, 0.2224, 0.2661], ["O", "4e", 0.3045, 0.0125, 0.6131], ["O", "4e", 0.405, 0.7032, 0.8757]], "relaxed_in": "r²SCAN", "starting_structure": "a measured one from the Crystallography Open Database"}, "values": {"has_imaginary_modes": false, "highest_frequency_cm-1": 1010, "optical_frequencies_at_gamma_cm-1": [68, 92, 102, 105, 108, 116, 119, 122, 123, 126, 128, 133, 147, 147, 156, 164, 164, 175, 176, 183, 184, 194, 209, 215, 219, 221, 230, 241, 256, 257, 268, 274, 277, 279, 280, 291, 294, 296, 306, 319, 325, 329, 338, 349, 353, 357, 366, 369, 383, 384, 392, 418, 432, 442, 449, 476, 477, 501, 504, 509, 524, 524, 531, 549, 559, 580, 600, 627, 631, 650, 650, 656, 670, 748, 760, 809, 816, 820, 837, 845, 849, 851, 852, 863, 881, 907, 909, 932, 933, 935, 941, 954, 972], "highest_longitudinal_frequency_at_gamma_cm-1": 1006, "frequencies_at_zone_boundary_cm-1": {"q = (0, 1/2, 0)": [44, 44, 58, 58, 89, 89, 93, 93, 107, 107, 120, 120, 131, 131, 140, 140, 151, 151, 169, 169, 179, 179, 193, 193, 206, 206, 217, 217, 221, 221, 242, 242, 261, 261, 272, 272, 279, 279, 290, 290, 309, 309, 324, 324, 331, 331, 356, 356, 367, 367, 374, 374, 386, 386, 424, 424, 446, 446, 479, 479, 502, 502, 513, 513, 537, 537, 557, 557, 599, 599, 631, 631, 649, 649, 667, 667, 759, 759, 814, 814, 834, 834, 849, 849, 851, 851, 881, 881, 907, 907, 933, 933, 948, 948, 975, 975], "q = (1/2, 0, 0)": [51, 64, 83, 89, 96, 96, 102, 103, 109, 114, 117, 126, 130, 130, 132, 148, 156, 157, 171, 171, 175, 180, 187, 188, 188, 195, 198, 219, 224, 227, 237, 240, 242, 247, 249, 267, 269, 285, 299, 305, 308, 311, 322, 329, 337, 349, 356, 362, 364, 372, 378, 393, 394, 397, 426, 440, 445, 453, 462, 470, 487, 499, 501, 518, 541, 545, 547, 561, 578, 596, 628, 629, 661, 662, 663, 695, 749, 782, 809, 812, 816, 837, 843, 846, 851, 852, 862, 888, 905, 909, 932, 935, 941, 958, 972, 1010], "q = (1/2, 1/2, 1/2)": [66, 66, 84, 84, 96, 96, 112, 112, 116, 116, 131, 131, 135, 135, 145, 145, 164, 164, 171, 171, 174, 174, 180, 180, 207, 207, 225, 225, 242, 242, 244, 244, 260, 260, 265, 265, 267, 267, 285, 285, 321, 321, 329, 329, 348, 348, 348, 348, 364, 364, 376, 376, 410, 410, 420, 420, 447, 447, 453, 453, 494, 494, 517, 517, 526, 526, 550, 550, 590, 590, 635, 635, 657, 657, 658, 658, 757, 757, 818, 818, 823, 823, 839, 839, 864, 864, 891, 891, 906, 906, 940, 940, 956, 956, 957, 957], "q = (1/2, 1/2, 0)": [68, 68, 83, 83, 89, 89, 108, 108, 114, 114, 115, 115, 129, 129, 146, 146, 151, 151, 168, 168, 179, 179, 187, 187, 203, 203, 208, 208, 223, 223, 234, 234, 235, 235, 260, 260, 282, 282, 302, 302, 316, 316, 319, 319, 341, 341, 351, 351, 375, 375, 385, 385, 405, 405, 422, 422, 452, 452, 468, 468, 494, 494, 512, 512, 541, 541, 556, 556, 586, 586, 630, 630, 658, 658, 678, 678, 767, 767, 814, 814, 823, 823, 837, 837, 851, 851, 884, 884, 906, 906, 936, 936, 948, 948, 986, 986], "q = (0, 0, 1/2)": [74, 74, 81, 81, 102, 102, 105, 105, 116, 116, 124, 124, 140, 140, 153, 153, 167, 167, 167, 167, 172, 172, 197, 197, 211, 211, 225, 225, 240, 240, 246, 246, 251, 251, 264, 264, 284, 284, 290, 290, 306, 306, 312, 312, 339, 339, 350, 350, 360, 360, 378, 378, 404, 404, 428, 428, 439, 439, 466, 466, 491, 491, 511, 511, 539, 539, 551, 551, 585, 585, 634, 634, 644, 644, 663, 663, 758, 758, 821, 821, 826, 826, 848, 848, 868, 868, 894, 894, 906, 906, 939, 939, 943, 943, 954, 954], "q = (1/2, 0, 1/2)": [75, 75, 85, 85, 99, 99, 101, 101, 112, 112, 120, 120, 139, 139, 147, 147, 157, 157, 173, 173, 185, 185, 193, 193, 212, 212, 222, 222, 229, 229, 244, 244, 252, 252, 258, 258, 276, 276, 288, 288, 323, 323, 334, 334, 340, 340, 348, 348, 367, 367, 376, 376, 405, 405, 428, 428, 441, 441, 460, 460, 492, 492, 510, 510, 529, 529, 555, 555, 587, 587, 635, 635, 654, 654, 661, 661, 757, 757, 818, 818, 820, 820, 841, 841, 868, 868, 890, 890, 906, 906, 941, 941, 952, 952, 959, 959], "q = (0, 1/2, 1/2)": [78, 78, 78, 78, 98, 98, 103, 103, 114, 114, 131, 131, 134, 134, 136, 136, 170, 170, 188, 188, 194, 194, 199, 199, 203, 203, 211, 211, 230, 230, 246, 246, 258, 258, 260, 260, 284, 284, 287, 287, 308, 308, 312, 312, 339, 339, 357, 357, 360, 360, 379, 379, 407, 407, 415, 415, 452, 452, 456, 456, 498, 498, 505, 505, 543, 543, 547, 547, 588, 588, 631, 631, 648, 648, 662, 662, 758, 758, 821, 821, 833, 833, 838, 838, 874, 874, 886, 886, 906, 906, 939, 939, 943, 943, 958, 958]}, "dispersion_cm-1": {"(ζ, 0, 0)": {"ζ = 0": [0, 0, 0, 68, 92, 102, 108, 108, 116, 119, 123, 123, 126, 128, 133, 147, 147, "…", 933, 935, 954, 971, 1005], "ζ = 1/4*": [33, 39, 65, 80, 90, 98, 105, 107, 112, 115, 121, 126, 128, 129, 136, "…", 934, 938, 956, 971, 1007], "ζ = 1/2": [51, 64, 83, 89, 96, 96, 102, 103, 109, 114, 117, 126, 130, 130, 132, "…", 935, 941, 958, 972, 1010]}, "(0, ζ, 0)": {"ζ = 0": [0, 0, 0, 68, 92, 102, 105, 108, 116, 120, 122, 123, 126, 128, 133, 147, 147, "…", 935, 941, 954, 972, 976], "ζ = 1/4*": [22, 29, 47, 61, 85, 96, 98, 105, 107, 111, 122, 128, 130, 132, 140, "…", 934, 943, 952, 973, 976], "ζ = 1/2": [44, 44, 58, 58, 89, 89, 93, 93, 107, 107, 120, 120, 131, 131, 140, 140, 151, 151, 169, 169, 179, 179, 193, 193, 206, 206, 217, 217, 221, 221, "…", 881, 881, 907, 907, 933, 933, 948, 948, 975, 975]}, "(0, 0, ζ)": {"ζ = 0": [0, 0, 0, 68, 92, 102, 108, 108, 116, 119, 123, 125, 126, 128, 133, 147, 147, "…", 933, 935, 944, 954, 976], "ζ = 1/4*": [42, 42, 68, 86, 91, 101, 108, 114, 116, 118, 120, 126, 131, 134, 148, "…", 937, 939, 943, 951, 969], "ζ = 1/2": [74, 74, 81, 81, 102, 102, 105, 105, 116, 116, 124, 124, 140, 140, 153, 153, 167, 167, 167, 167, 172, 172, 197, 197, 211, 211, 225, 225, 240, 240, "…", 894, 894, 906, 906, 939, 939, 943, 943, 954, 954]}}, "density_of_states": {"bin_width_cm-1": 100, "percent_of_modes": [6, 19, 16, 14, 9, 9, 6, 2, 10, 8, 0]}, "mean_frequency_cm-1": 432, "mean_frequency_by_element_cm-1": {"Cu": 204, "Al": 475, "As": 332, "O": 489}, "debye_temperature_of_the_mean_frequency_K": 829, "widest_gap_cm-1": 51, "branch_groups": [{"branches": 60, "range_cm-1": [0, 480], "kinetic_energy_percent": {"O": 55, "Cu": 19, "As": 15, "Al": 10}}, {"branches": 8, "range_cm-1": [486, 571], "kinetic_energy_percent": {"O": 78, "Al": 11}}, {"branches": 2, "range_cm-1": [577, 607], "kinetic_energy_percent": {"O": 51, "Al": 41}}, {"branches": 6, "range_cm-1": [627, 697], "kinetic_energy_percent": {"O": 47, "Al": 45}}, {"branches": 2, "range_cm-1": [748, 795], "kinetic_energy_percent": {"O": 83, "As": 15}}, {"branches": 12, "range_cm-1": [809, 909], "kinetic_energy_percent": {"O": 82}}, {"branches": 6, "range_cm-1": [932, 1010], "kinetic_energy_percent": {"O": 88}}], "zero_point_energy_meV_per_atom": 80.3, "vibrational_free_energy_meV_per_atom": {"50 K": 80, "100 K": 79, "200 K": 71, "298 K": 56, "600 K": -23, "1000 K": -180}, "vibrational_entropy_J_per_K_mol_atoms": {"50 K": 1.1, "100 K": 4.4, "200 K": 11.4, "298 K": 17.5, "600 K": 31.6, "1000 K": 43.4}, "isochoric_heat_capacity_J_per_K_mol_atoms": {"50 K": 2.6, "100 K": 7.1, "200 K": 13.4, "298 K": 17.3, "600 K": 22.3, "1000 K": 23.9}, "isochoric_specific_heat_at_298_K_J_per_g_K": 0.565, "mean_on_site_force_constant_N_per_m": {"Cu": 209, "Al": 446, "As": 794, "O": 299}, "rms_displacement_along_one_axis_at_298_K_Å": {"Cu": 0.086, "Al": 0.075, "As": 0.074, "O": 0.096}, "rms_displacement_along_one_axis_at_0_K_Å": {"Cu": 0.042, "Al": 0.044, "As": 0.036, "O": 0.058}, "rms_displacement_by_axis_at_298_K_Å": {"Cu": {"a": 0.093, "b": 0.072, "c": 0.098}, "Al": {"a": 0.077, "b": 0.074, "c": 0.074}, "As": {"a": 0.07, "b": 0.069, "c": 0.082}, "O": {"a": 0.102, "b": 0.089, "c": 0.1}}}, "ground_state": {"method": "r²SCAN", "program": "dft", "energy_above_hull_meV_per_atom": 0, "magnetic_order": "antiferromagnetic"}, "notes_on_the_results": {"notes": ["The zone's boundary is listed only where a wave doubles the cell. The softest mode there has 33% of its kinetic energy on O, 29% on As, 26% on Cu and 11% on Al, and moves the atoms mostly along c.", "The forces are those of its calculated antiferromagnetic order at 0 K.", "The remaining notes are on the crystal's structure and ground state.", "Without a U, the gap in r²SCAN of a compound with moments on an open d shell can be several times too narrow."]}, "run_times": {"this_property": ["r²SCAN single point, 219 runs (spin-polarised): from 35 s (32 atoms, 64 k-points) to 1.9 min (64 atoms, 32 k-points) on 16 vCPUs (AMD EPYC), summing to 4.8 h.", "PBEsol+U single point, 2 runs (32 atoms, 24 k-points, spin-polarised): 30 to 34 s each on 4 vCPUs (AMD EPYC).", "PBEsol+U single point (32 atoms, 108 k-points, spin-polarised): 42 s on 16 vCPUs (AMD EPYC).", "PBEsol+U search for the lowest filling of the orbitals (32 atoms, 6 k-points, spin-polarised, light settings): 33 s on 4 vCPUs (AMD EPYC).", "PBEsol+U relaxation (32 atoms, 24 k-points, spin-polarised, 6 steps): 27 s on 16 vCPUs (AMD EPYC).", "PBEsol+U single point with band energies, 2 runs (32 atoms, 108 k-points, spin-polarised): 57 s (bands at 29 k-points) and 70 s (bands at 68 k-points) on 16 vCPUs (AMD EPYC).", "PBEsol+U DFPT permittivity and Born charges with their ground state (32 atoms, 40 k-points, further k-points of its own for the field's response, spin-polarised): 2.3 min on 16 vCPUs (AMD EPYC).", "phonopy, phonon spectrum and thermal properties from given force constants (32 atoms): 13 s on 4 vCPUs (Intel Xeon).", "phonopy, phonon density of states from given force constants (32 atoms): 6 s on 4 vCPUs (Intel Xeon).", "phonopy, phonon dispersion from given force constants (32 atoms): 3 s on 4 vCPUs (Intel Xeon).", "Together these used 78 vCPU-hours."]}}